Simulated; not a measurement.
{"material": "amorphous SiO₂/largely crystalline HfO₂ with an oxide layer of 75% Tm and 25% In", "family": "dipole layers between amorphous silica and largely crystalline hafnia", "design": {"dopant": "Tm", "codopant": "In", "share": 25}, "added_cations_1e14_per_cm2": {"In": 1.81, "Tm": 5.44}, "method": "Learned potentials made this structure. NEP89 quenched the two films, and PET-MAD relaxed them, and then, with every mass set to 25 u, melted the middle of the stack at 5000 K, held it at 3200 K for 4.5 ps, cooled it to 1400 K in 9 ps and then to 100 K, and relaxed it. r²SCAN in our DFT code at 500 eV (PAW, Γ point, dipole correction) then relaxed it for up to 12 steps, towards 0.12 eV/Å. Atoms tagged 0 stayed where the potentials put them, and those tagged 2 moved as one body. The undoped stacks' and crystalline oxides' values were calculated beforehand in our DFT code, with the same PAW files. A threshold shift is the vacuum step of a blank, which is the same stack with a layer of HfO₂, less this stack's. The learned potential is poor for open 4f shells, so it melted Lu in place of Tm, and only the DFT relaxation tells the two apart. There Tm is trivalent, with its 4f electrons held in the core, so their levels are left out of the gap.", "check_against_measurements": "This method missed its check: for six elements, differences between mean shifts were 0.32 V off, where 0.25 was allowed and predicting no change gives 0.44. That supports a large change's direction, and not its size. The other quantities are unchecked. No measured shift was compared for In. No measured shift was compared for Tm.", "limits": "There is no silicon channel, gate metal or fixed charge, and the layer was put at the interface by hand. The potentials have no explicit long-range electrostatics. PET-MAD's energies favour large dipoles more than r²SCAN's do, so it probably exaggerates differences between layers. The slab's free faces can set its gap. The melt's height is fixed by an assumed volume for each oxide, which the added thickness mostly repeats.", "note": "This is one small glass. Its step scatters from glass to glass by 0.6 to 1.2 V, depending on the layer, so only the mean of many is a prediction. A state's shares are as our DFT code divides it among the atoms, and another division would give other shares.", "caution": "Some of these results are doubtful; see the notes after them.", "zero_of_the_shifts": "The blank only adds HfO₂ to HfO₂, which should shift nothing, yet its vacuum step lies 0.26 ± 0.05 V from that of the stack with no layer, for an unknown cause. So the zero of these shifts is unsure by about that much, and those from the blank were mostly more negative than the measured ones. This layer's mean shift is negative from the blank and positive from the stack with no layer, so the calculation doesn't show which way it moves a threshold.", "threshold_shift_of_all_cells_V": {"mean": -0.171, "standard_error": 0.075, "cells": 128, "mean_from_the_stack_with_no_layer": 0.094}, "r2SCAN": {"vacuum_step_hafnia_less_silica_eV": -1.295, "slab_gap_eV": 3.939, "highest_filled_state_shares": {"O": 0.94, "Si": 0.02, "Hf": 0.0, "Tm": 0.03, "In": 0.0}, "lowest_empty_state_shares": {"O": 0.55, "Si": 0.02, "Hf": 0.21, "Tm": 0.03, "In": 0.2}, "threshold_shift_V": -0.629, "largest_force_left_eV_per_angstrom": 0.178, "dopants": {"In": {"effective_coordination_number": 5.18, "oxygen_bond_angstrom": 2.174, "share_of_its_oxygens_on_Si": 0.17, "share_of_its_oxygens_on_Hf": 0.83}, "Tm": {"effective_coordination_number": 5.3, "oxygen_bond_angstrom": 2.233, "share_of_its_oxygens_on_Si": 0.5, "share_of_its_oxygens_on_Hf": 0.5}}, "Si_O_Si_bridges": 42, "oxygens_on_one_Si": 12, "O_O_bonds": 0}, "structure_from_the_learned_potentials": {"cell_angstrom": [10.5, 10.5, 29.0], "elements": "O O O O O Si O Si O O O O Si O Si O Si O Si O O O O Si O Si Si Si O Si O O O Si O Si Si O Si Si O O Si O O Si O Si O O O O O O O Si Si O O O O Si O O O O O O Si O O Si O O O O Hf O Hf Hf Hf Hf O O O O O O O Hf O O O O O O Hf O Hf Hf O O O O O O Hf O O O O Hf O Hf O O O Hf O Hf O O O O Hf O O O O O Hf Hf Hf O O Hf Hf O O Hf O Hf Hf Hf O O Tm Tm O Tm O O O O O Tm O Tm Tm O In O In O", "tags": "11101000101010011001111111101001000111111101001000110011101000000100001011211122222121222121112122121111212211212121222222112212221211111211211211111111111111111111", "positions_angstrom": [[4.314, 1.645, 10.468], [2.264, 7.732, 9.947], [6.178, 8.234, 11.554], [7.817, 4.798, 8.024], [10.39, 3.617, 12.2], [1.522, 1.25, 6.274], [5.402, 3.393, 7.767], [4.64, 0.647, 6.405], [7.682, 1.483, 14.691], [2.52, 8.545, 5.453], [5.801, 4.626, 11.779], [1.077, 5.396, 6.754], [4.867, 0.42, 9.547], [9.558, 6.74, 7.985], [8.636, 4.002, 6.868], [9.135, 1.246, 9.29], [2.213, 6.737, 11.217], [3.071, 0.876, 6.159], [10.462, 2.067, 8.627], [3.763, 6.276, 11.682], [0.931, 5.67, 14.583], [7.747, 6.691, 10.026], [5.564, 2.181, 12.74], [6.692, 3.306, 12.167], [7.366, 2.67, 10.825], [1.952, 6.842, 14.22], [7.976, 10.427, 15.152], [1.106, 8.886, 6.171], [7.515, 6.625, 12.927], [4.436, 5.568, 5.772], [0.708, 10.421, 5.711], [0.694, 2.924, 9.803], [4.964, 9.688, 5.771], [10.241, 6.297, 6.566], [1.336, 2.779, 5.668], [9.142, 9.772, 12.499], [4.263, 4.766, 11.341], [8.477, 0.585, 11.756], [4.059, 2.068, 12.004], [7.863, 1.17, 10.363], [4.102, 4.621, 9.775], [9.581, 4.948, 9.938], [2.011, 4.146, 6.3], [1.764, 7.452, 12.642], [1.316, 8.785, 7.797], [4.153, 4.334, 8.252], [3.281, 1.06, 12.935], [5.995, 3.208, 6.243], [0.04, 7.7, 5.788], [4.352, 5.691, 7.393], [0.107, 10.262, 12.942], [8.235, 9.515, 13.84], [7.597, 3.036, 6.137], [9.241, 5.176, 5.899], [3.524, 9.909, 9.594], [0.252, 4.199, 10.762], [7.584, 7.47, 11.493], [9.753, 3.099, 7.609], [8.93, 8.456, 11.578], [5.626, 4.54, 5.378], [3.855, 8.33, 7.692], [4.02, 8.399, 6.063], [4.667, 7.1, 5.326], [5.421, 1.825, 5.639], [1.115, 1.322, 7.818], [6.493, 0.329, 9.956], [2.792, 3.655, 7.653], [5.012, 0.698, 7.989], [2.661, 8.774, 8.715], [3.067, 4.83, 5.258], [3.434, 3.568, 12.039], [8.626, 5.834, 8.954], [1.12, 0.494, 17.848], [0.247, 3.274, 18.085], [2.272, 2.014, 23.74], [5.424, 5.752, 20.174], [3.968, 10.088, 19.577], [2.568, 8.492, 19.431], [7.522, 8.412, 23.313], [2.27, 5.826, 22.218], [0.521, 8.413, 23.316], [0.522, 3.162, 23.315], [7.522, 6.939, 21.925], [9.383, 0.676, 20.012], [0.521, 9.664, 21.731], [2.723, 4.087, 16.181], [0.522, 1.691, 21.926], [5.773, 7.267, 23.739], [0.522, 4.414, 21.733], [3.88, 6.827, 19.262], [9.269, 9.706, 23.687], [0.833, 5.762, 17.853], [2.396, 5.566, 20.088], [1.72, 8.223, 15.058], [9.27, 2.014, 23.739], [7.266, 9.985, 18.571], [4.022, 8.412, 23.317], [7.52, 1.689, 21.925], [7.478, 1.309, 19.425], [5.771, 5.826, 22.217], [9.584, 5.702, 19.827], [4.854, 2.063, 16.111], [7.569, 7.381, 18.167], [0.482, 8.531, 17.835], [2.271, 7.265, 23.742], [5.945, 7.024, 15.423], [5.77, 0.576, 22.215], [9.271, 7.265, 23.741], [5.669, 0.586, 20.174], [3.889, 7.338, 17.207], [4.019, 4.412, 21.734], [0.582, 9.739, 19.537], [7.521, 9.663, 21.73], [0.668, 4.612, 19.512], [4.019, 9.662, 21.732], [2.744, 0.392, 15.512], [2.269, 9.707, 23.69], [2.271, 0.577, 22.216], [0.522, 6.94, 21.926], [9.271, 0.577, 22.214], [5.771, 2.016, 23.74], [5.771, 4.458, 23.692], [3.486, 6.306, 14.415], [9.036, 3.858, 15.489], [7.521, 3.161, 23.316], [4.021, 1.69, 21.927], [8.178, 1.985, 17.651], [4.021, 6.938, 21.929], [7.519, 4.413, 21.732], [2.268, 4.457, 23.693], [9.658, 7.032, 18.13], [9.272, 5.826, 22.217], [7.423, 8.489, 19.816], [6.347, 2.993, 19.278], [2.215, 0.408, 20.177], [10.137, 1.53, 17.07], [4.664, 3.82, 19.65], [9.271, 4.455, 23.689], [9.427, 8.418, 19.814], [0.35, 4.615, 16.179], [5.772, 9.707, 23.689], [2.976, 2.183, 16.773], [4.365, 5.547, 16.144], [4.021, 3.161, 23.317], [4.185, 9.176, 13.807], [7.705, 3.764, 13.295], [5.265, 7.485, 13.311], [5.875, 8.513, 17.106], [9.31, 6.207, 16.325], [9.483, 2.624, 13.76], [1.432, 5.372, 10.897], [3.419, 2.53, 18.681], [6.109, 4.558, 15.776], [5.288, 8.35, 19.475], [6.506, 9.976, 15.693], [7.767, 5.676, 14.849], [4.321, 5.078, 18.117], [2.075, 9.908, 13.66], [4.847, 0.525, 14.574], [0.6, 2.437, 15.578], [6.897, 2.762, 16.232], [4.142, 10.022, 17.595], [2.33, 9.088, 16.892], [9.27, 10.467, 16.099]]}, "structure_after_r2SCAN": {"cell_angstrom": [10.5, 10.5, 29.0], "elements": "O O O O O Si O Si O O O O Si O Si O Si O Si O O O O Si O Si Si Si O Si O O O Si O Si Si O Si Si O O Si O O Si O Si O O O O O O O Si Si O O O O Si O O O O O O Si O O Si O O O O Hf O Hf Hf Hf Hf O O O O O O O Hf O O O O O O Hf O Hf Hf O O O O O O Hf O O O O Hf O Hf O O O Hf O Hf O O O O Hf O O O O O Hf Hf Hf O O Hf Hf O O Hf O Hf Hf Hf O O Tm Tm O Tm O O O O O Tm O Tm Tm O In O In O", "tags": "11101000101010011001111111101001000111111101001000110011101000000100001011211122222121222121112122121111212211212121222222112212221211111211211211111111111111111111", "positions_angstrom": [[4.255, 1.663, 10.4], [2.246, 7.7, 9.879], [6.219, 8.233, 11.471], [7.817, 4.798, 8.024], [10.412, 3.553, 12.163], [1.522, 1.25, 6.274], [5.402, 3.393, 7.767], [4.64, 0.647, 6.405], [7.399, 1.349, 14.594], [2.52, 8.545, 5.453], [5.762, 4.63, 11.833], [1.077, 5.396, 6.754], [4.843, 0.416, 9.538], [9.558, 6.74, 7.985], [8.636, 4.002, 6.868], [9.11, 1.244, 9.238], [2.203, 6.693, 11.118], [3.071, 0.876, 6.159], [10.462, 2.067, 8.627], [3.757, 6.272, 11.573], [0.93, 5.527, 14.3], [7.71, 6.709, 9.936], [5.542, 2.144, 12.626], [6.659, 3.267, 12.064], [7.266, 2.701, 10.659], [1.94, 6.722, 14.036], [7.882, 10.322, 14.928], [1.106, 8.886, 6.171], [7.651, 6.578, 12.76], [4.436, 5.568, 5.772], [0.708, 10.421, 5.711], [0.696, 2.909, 9.792], [4.964, 9.688, 5.771], [10.241, 6.297, 6.566], [1.336, 2.779, 5.668], [9.122, 9.8, 12.318], [4.234, 4.74, 11.338], [8.463, 0.695, 11.69], [4.019, 2.05, 11.95], [7.813, 1.205, 10.271], [4.127, 4.553, 9.78], [9.559, 4.946, 9.958], [2.011, 4.146, 6.3], [1.719, 7.418, 12.504], [1.316, 8.785, 7.797], [4.153, 4.334, 8.252], [3.265, 1.005, 12.853], [5.995, 3.208, 6.243], [0.04, 7.7, 5.788], [4.352, 5.691, 7.393], [0.058, 10.34, 12.807], [8.148, 9.48, 13.574], [7.597, 3.036, 6.137], [9.241, 5.176, 5.899], [3.512, 9.896, 9.603], [0.244, 4.177, 10.741], [7.63, 7.483, 11.39], [9.753, 3.099, 7.609], [8.951, 8.524, 11.35], [5.626, 4.54, 5.378], [3.855, 8.33, 7.692], [4.02, 8.399, 6.063], [4.667, 7.1, 5.326], [5.421, 1.825, 5.639], [1.115, 1.322, 7.818], [6.464, 0.307, 9.951], [2.792, 3.655, 7.653], [5.012, 0.698, 7.989], [2.661, 8.774, 8.715], [3.067, 4.83, 5.258], [3.396, 3.553, 12.04], [8.626, 5.834, 8.954], [1.091, 0.294, 17.586], [0.332, 3.044, 17.764], [2.368, 1.674, 23.43], [5.529, 5.402, 19.865], [4.068, 9.731, 19.3], [2.665, 8.162, 19.112], [7.618, 8.071, 23.003], [2.366, 5.485, 21.908], [0.618, 8.072, 23.006], [0.618, 2.821, 23.005], [7.618, 6.598, 21.615], [9.458, 0.343, 19.738], [0.617, 9.323, 21.421], [2.72, 3.959, 15.883], [0.618, 1.35, 21.615], [5.869, 6.926, 23.429], [0.618, 4.073, 21.422], [3.968, 6.52, 18.965], [9.366, 9.365, 23.376], [0.952, 5.517, 17.589], [2.524, 5.254, 19.798], [1.696, 8.078, 14.888], [9.367, 1.674, 23.429], [7.375, 9.636, 18.336], [4.118, 8.071, 23.006], [7.617, 1.349, 21.615], [7.552, 0.933, 19.134], [5.867, 5.485, 21.907], [9.692, 5.374, 19.547], [4.712, 1.9, 15.96], [7.663, 7.046, 17.89], [0.523, 8.29, 17.561], [2.367, 6.925, 23.431], [6.006, 6.757, 15.163], [5.866, 0.236, 21.905], [9.367, 6.924, 23.43], [5.726, 0.315, 19.875], [3.959, 7.061, 16.932], [4.115, 4.071, 21.424], [0.617, 9.496, 19.23], [7.617, 9.322, 21.419], [0.804, 4.31, 19.2], [4.116, 9.321, 21.422], [2.757, 0.163, 15.354], [2.365, 9.366, 23.379], [2.367, 0.236, 21.906], [0.618, 6.599, 21.616], [9.368, 0.236, 21.904], [5.867, 1.675, 23.43], [5.867, 4.117, 23.381], [3.48, 6.196, 14.197], [9.191, 3.483, 15.301], [7.617, 2.821, 23.006], [4.118, 1.349, 21.616], [8.278, 1.718, 17.459], [4.117, 6.598, 21.619], [7.615, 4.072, 21.422], [2.364, 4.116, 23.382], [9.767, 6.73, 17.863], [9.368, 5.485, 21.906], [7.527, 8.077, 19.565], [6.233, 2.569, 18.64], [2.317, 0.084, 19.857], [10.172, 1.363, 16.745], [4.666, 3.523, 19.301], [9.367, 4.114, 23.379], [9.509, 8.086, 19.559], [0.461, 4.392, 15.879], [5.868, 9.367, 23.378], [2.803, 2.017, 16.501], [4.398, 5.299, 15.844], [4.118, 2.82, 23.006], [4.174, 9.07, 13.602], [7.777, 3.627, 13.114], [5.284, 7.385, 13.16], [5.967, 8.179, 16.865], [9.384, 5.898, 16.076], [9.483, 2.319, 13.517], [1.45, 5.316, 10.817], [3.195, 2.48, 18.43], [6.134, 4.292, 15.499], [5.394, 8.018, 19.211], [6.507, 9.695, 15.507], [7.836, 5.376, 14.593], [4.424, 4.802, 17.799], [2.077, 9.788, 13.496], [4.896, 0.393, 14.437], [0.849, 2.198, 15.335], [6.72, 2.548, 16.345], [4.272, 9.706, 17.338], [2.417, 8.856, 16.682], [9.282, 10.387, 15.705]]}, "notes_on_the_results": {"known_limit": "Where our DFT code holds a lanthanide's 4f shell in the core, it uses pslibrary's PAW files with an added f projector. That projector was set by agreement with VASP, so a repeat in VASP isn't wholly independent. "}, "run_times": ["melt and quench of 2 cells with the learned potential PET-MAD, 64 runs (164 atoms): 2,062 to 6,628 s each on 4 vCPUs (AMD EPYC, Intel Xeon).", "r²SCAN relaxation in our DFT code, 128 runs (164 atoms): 166 to 1,168 s each on 16 vCPUs (AMD EPYC, Intel Xeon).", "HSE06 single point in our DFT code, 4 runs (164 atoms): 522 to 1,091 s each on 16 vCPUs (AMD EPYC, Intel Xeon)."]}